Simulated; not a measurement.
{"formula": "NiFeO(PO4)", "space_group": "Pnma", "property": "surface energy and band edges", "of": {"face": "(0 0 1)", "termination": "2 O, with Fe at 0.43 Å beneath it as cut"}, "method": {"name": "r²SCAN+U (U = 2.4 eV on Ni and 2.5 eV on Fe) on a slab, with HSE06 for the band edges that are marked so", "program": "dft", "known_error": "Magnets with a gap are untested, and on ten faces of other crystals ionisation energies were on average 0.8 eV too low in r²SCAN and 0.4 eV off in HSE06, and up to 1.7 and 1.1 too low. No slab in those tests had a U."}, "notes": ["The slab was started in the crystal's magnetic order, and no other was tried at the face.", "The moments are sizes, for each element's outermost atoms, however deep those lie. Each is within a sphere whose radius is about 0.4 of its atom's shortest bond, so a change in that bond at the face changes the value by that alone.", "The cut isn't flat, but goes round some atoms.", "The cut breaks 8.7 Fe–O (2.08 to 2.43 Å) and 8.7 Ni–O (2.04 Å) bonds per nm², for the two new faces together.", "With a U, the d or f electrons at a face may have several states, and no other was sought.", "The slab is bare and stoichiometric. A learned potential (PET-OMat) chose its cut and starting positions, from which r²SCAN+U relaxed it, with its middle held. A reconstruction may have been missed.", "The remaining notes are on the crystal's structure and ground state.", "In our tests on oxides, the gap in r²SCAN with a U missed measured ones by 0.5 eV on average, and was about as often too wide as too narrow.", "r²SCAN+U can choose the wrong magnetic order, or give one to a crystal that really has none."], "structure": {"cell": {"a": 7.203, "b": 6.402, "c": 7.507}, "sites": [["Ni", "4a", 0, 0, 0], ["Fe", "4c", 0.1426, 0.25, 0.2924], ["P", "4c", 0.3699, 0.25, 0.8567], ["O", "4c", 0.0421, 0.25, 0.5268], ["O", "4c", 0.1923, 0.25, 0.9725], ["O", "4c", 0.3976, 0.25, 0.3535], ["O", "8d", 0.1327, 0.5568, 0.235]], "relaxed_in": "r²SCAN+U (U = 2.4 eV on Ni and 2.5 eV on Fe)", "starting_structure": "a measured one from the Crystallography Open Database", "slab": {"atoms": 96, "thickness_A": 22.5, "surface_cell": {"a": 6.4, "b": 7.2, "gamma": 90.0}}}, "values": {"surface_energy_J_per_m2": 0.8, "ionisation_energy_eV": 6.98, "electron_affinity_eV": 4.5, "ionisation_energy_hse06_eV": 7.68, "electron_affinity_hse06_eV": 4.15, "gap_at_face_eV": 2.48, "tensile_surface_stress_averaged_over_directions_N_per_m": 2.3, "outer_atoms_move_out_from_slab_middle_A": {"O": 0.05}, "moment_within_spheres_of_topmost_atoms_μB": {"Fe": 3.7, "Ni": 1.66}, "their_moment_within_spheres_in_the_crystal_μB": {"Fe": 3.9, "Ni": 1.7}}, "ground_state": {"method": "r²SCAN+U", "program": "dft", "energy_above_hull_meV_per_atom": 0, "magnetic_order": "antiferromagnetic"}, "run_times": {"this_property": ["The learned potential PET-OMat, first guess at the structure, which DFT may not use (32 atoms): 8 s on 4 vCPUs (AMD EPYC).", "The learned potential PET-OMat, screening and relaxations of candidate slabs, 4 runs: from 2.7 min (at most 96 atoms, 1 face) to 8.3 min (at most 200 atoms, 5 faces) on 16 vCPUs, summing to 19 min.", "r²SCAN+U relaxation in a fixed cell, 6 runs (9 k-points, spin-polarised, cell with vacuum): from 67 s (64 atoms, 6 steps) to 4.6 min (96 atoms, 7 steps) on 16 vCPUs, summing to 13 min.", "r²SCAN+U single point, 12 runs (spin-polarised): from 17 s (32 atoms, 36 k-points) to 2.5 min (96 atoms, 9 k-points, cell with vacuum) on 16 vCPUs, summing to 12 min.", "r²SCAN+U single point with band energies, 4 runs (spin-polarised): from 20 s (32 atoms, 36 k-points, bands at 1 k-point) to 4.3 min (96 atoms, 9 k-points, bands at 20 k-points, cell with vacuum) on 16 vCPUs (AMD EPYC), summing to 12 min.", "HSE06 single point with band energies (32 atoms, 36 k-points, bands at 5 k-points, spin-polarised): 2.1 min on 16 vCPUs (AMD EPYC).", "HSE06 single point, 3 runs (64 atoms, 4 k-points, spin-polarised, cell with vacuum): 2.5 to 3.2 min each on 16 vCPUs, summing to 8.6 min.", "Together these used 18 vCPU-hours.", "These runs were for 3 cuts of its faces together."]}}